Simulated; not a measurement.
{"formula": "Ni12ZnSb3", "space_group": "P4/mmm", "property": "plasma frequency and Fermi velocity", "method": {"name": "r²SCAN", "program": "The DFT code and BoltzTraP2 26.3.1", "known_error": "In our tests on 28 metals, its plasma frequencies missed the measured ones by 13% in the median and were mostly too high, most of all in the magnets Fe and FeSn, at 1.7 and 2.6 times the measured."}, "notes": ["BoltzTraP2 interpolated the bands from 1710 irreducible k-points. The sums over the Fermi surface are at 300 K, without spin–orbit coupling. The plasma frequency is Drude's, unscreened. All electrons are taken to have one mean free path λ, which isn't calculated. Correlations that make electrons heavier are left out.", "These are the figures of the magnetic order that is given, and can change much with that order.", "The remaining notes are on the crystal's structure and ground state.", "r²SCAN can give a metal moments that are too large, or that the real one lacks, and can choose the wrong order."], "caution": "The crystal's structure or ground state is in some doubt; see the notes after the results.", "values": {"plasma_frequency_eV": 2.54, "rms_fermi_velocity_1e5_m_per_s": 2.09, "resistivity_times_mean_free_path_1e-16_ohm_m2": 19.6, "lowest_plasma_frequency_eV": 1.96, "highest_plasma_frequency_eV": 2.79, "resistivity_times_mean_free_path_along_best_axis_1e-16_ohm_m2": 15.8, "resistivity_times_mean_free_path_along_worst_axis_1e-16_ohm_m2": 36.9, "spin_polarisation_of_current_percent": 35}, "structure": {"cell": {"a": 3.672, "c": 14.434}, "sites": [["Ni", "1a", 0, 0, 0], ["Ni", "1b", 0, 0, 0.5], ["Ni", "2g", 0, 0, 0.2479], ["Ni", "4i", 0, 0.5, 0.1165], ["Ni", "4i", 0, 0.5, 0.3724], ["Zn", "1c", 0.5, 0.5, 0], ["Sb", "1d", 0.5, 0.5, 0.5], ["Sb", "2h", 0.5, 0.5, 0.2408]], "relaxed_in": "r²SCAN", "starting_structure": "a calculated one from the Alexandria database"}, "ground_state": {"method": "r²SCAN", "program": "dft", "energy_above_hull_meV_per_atom": 20, "magnetic_order": "ferromagnetic", "kind_of_order_is_decided_in_this_method": false}, "notes_on_the_results": {"notes": ["The plasma frequency is 2.79 eV in the ab plane and 1.96 along c, with a root mean square of 2.54.", "The resistivity times λ is 15.8 × 10⁻¹⁶ Ω m² in the ab plane and 36.9 along c, with a harmonic mean of 19.6.", "The mean plasma frequency is 2.09 eV for the majority spin and 1.45 eV for the minority spin, which add in squares. In these sums the two spins have 0.24 and 0.45 states per eV and atom, with root-mean-square velocities of 2.91 and 1.48 × 10⁵ m/s. With one relaxation time, the current's spin polarisation is 35%, in favour of the majority spin.", "The remaining notes are on the crystal's structure and ground state.", "The magnetic order is undecided, since the lowest states are too close to rank with confidence."]}, "run_times": {"this_property": ["r²SCAN single point with band energies, 20 runs (16 atoms, 1,568 k-points, spin-polarised): from 38 s (bands at 56 k-points) to 3.2 min (bands at 285 k-points) on 16 vCPUs, summing to 41 min.", "BoltzTraP2, band interpolation and Boltzmann transport, 5 runs (16 atoms, 27 bands): from 4 s (56 irreducible k-points) to 29 s (1,710 irreducible k-points) on 4 vCPUs (Intel Xeon), summing to 56 s.", "Together these used 11 vCPU-hours."]}}